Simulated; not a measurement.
{"material": "P4₂/mnm CrO₂(101) on Pm-3m Cu₃Au(111)", "family": "joints between two conductors", "design": {"substrate": "Cu3Au", "film": "CrO2", "fit": 1}, "method": "One abrupt interface between two stoichiometric slabs in vacuum, at 0 K, with the film strained to the substrate. Indices are on the axes of each space group's standard setting. Each crystal was relaxed beforehand in r²SCAN+rVV10 in VASP. The learned potential PET-MAD ranked its faces and endings, and with D3 chose the arrangement, and but for magnetic metals and some other magnets set the film's thinning and inner displacements and each slab's far face, which DFT holds as they are. r²SCAN+rVV10 in our DFT code (PAW, 480 eV, dipole correction) relaxed up to 6 Å on each side of the interface, and the same atoms of each slab alone, for up to three pairs of endings. The values are those of the pair with the highest work of separation less the cost of its two cuts, which is the potential's less what the bare slabs gain in DFT.", "check_against_measurements": {"summary": "The works were compared with published values for 30 pairs. The 6 pairs of solid elements, whose values rest on estimated surface energies, were 0.27 J/m² off (root mean square), but the 24 of a metal on a carbide, nitride or boride, mostly measured as liquid drops and then raised by 28% (the median by which the solid metals' calculated surface energies exceed their liquids' measured surface tensions), were 1.3 J/m² too high on average, and their differences hardly beat predicting none (1.15 against 1.26 J/m²). The work functions of 41 faces, nearly all of elements, were 0.31 eV off, and 0.11 eV too low on average. Works between other compounds, and the distance, are unchecked. About a fifth of the library was added after this comparison: most of its magnets, ordered alloys and semimetals, every crystal of over 24 atoms, and those with Pr, Nd or a noble gas.", "properties": {"work of separation": {"bar": "missed, with an error in a change of 1.18 J/m², against a bar of 0.45 and 1.44 for predicting no change", "least_change_taken_as_resolved": "1.45 J/m²"}, "contact potential": {"bar": "missed, with an error in a change of 0.41 eV, against a bar of 0.30 and 0.82 for predicting no change", "least_change_taken_as_resolved": "0.45 eV"}}}, "warnings": ["r²SCAN often makes a magnetic metal's moments too large, as it may CrO₂'s.", "Nothing tests how far the two crystals would react in time, or whether this interface could be grown. Other faces, endings or oxygen contents can give very different values."], "substrate": {"formula": "Cu3Au", "space_group": "Pm-3m", "lattice_lengths_A": [3.726, 3.726, 3.726], "face": "(111)", "cells_in_the_ending": 1, "outer_planes_before_relaxing": "Cu₃Au, Cu₃Au at 2.2 Å", "on_the_relaxed_bare_face": "each element's outermost atom lies at a depth of 0.0 Å for Au and 0.1 Å for Cu", "bare_work_function_eV": 5.05}, "film": {"formula": "CrO2", "space_group": "P4_2/mnm", "lattice_lengths_A": [4.406, 4.406, 2.914], "face": "(101)", "cells_in_the_ending": 1, "outer_planes_before_relaxing": "O₂, Cr₂ at 0.7 Å, O₂ at 1.5 Å, O₂ at 2.4 Å", "on_the_relaxed_bare_face": "each element's outermost atom lies at a depth of 0.0 Å for O and 0.7 Å for Cr", "note": "The lattice lengths are the unstrained crystal's, and the bare levels the strained film's.", "bare_work_function_eV": 5.91}, "fit": "2 cells of CrO₂(101) on 2 of Cu₃Au(111), with [10-1] along [10-1], in 48.1 Å² and 108 atoms; the film is strained by +3.6% and −0.2% in the plane and −1.8% along its normal", "values": {"work_of_separation_J_per_m2": 1.83, "shortest_distance_across_A": 1.89, "contact_potential_eV": 0.86}, "standard_errors": {}, "definitions": {"work_of_separation_J_per_m2": "The energy to part the interface into two relaxed slabs, with the film still strained.", "shortest_distance_across_A": "The shortest distance between an atom of the substrate and one of the film.", "contact_potential_eV": "The film's work function less the substrate's, on the bare faces that join."}, "search": ["the learned potential PET-MAD, with D3's dispersion, relaxed 32 placings, and has a work of separation of 2.04 J/m² for this one", "Cu₃Au ends, before relaxing and in one cell of its face, in Cu₃Au, Cu₃Au at 2.2 Å", "CrO₂ ends, before relaxing and in one cell of its face, in O₂, Cr₂ at 0.7 Å, O₂ at 1.5 Å, O₂ at 2.4 Å", "the potential has no spin, and was given V in place of Cr", "in the search, magnetic CrO₂ kept its bulk's structure throughout"], "other_endings": [], "bonding": "shortest distance across 1.89 Å (O–Cu, the film's atom first); contacts within 1.17 times their covalent radii and 0.7 Å of both atoms' shortest: O–Cu 8.3 per nm² at 1.89–1.90 Å, Cr–Au 4.2 per nm² at 2.95–2.96 Å, Cr–Cu 4.2 per nm² at 3.04–3.07 Å", "magnetism": ["bulk CrO₂ is ferromagnetic, with 2.3 µB on Cr and 2.0 µB for each formula unit, which came lowest from 7 collinear starts in VASP's r²SCAN before it was relaxed, by 91 meV for each magnetic atom; longer and non-collinear orders weren't tried, and the real crystal's may differ", "in our DFT code's spheres, which differ from VASP's, its magnetic atoms nearest the interface have 1.8 to 1.9 µB on Cr, against 1.6 µB on Cr at the bare face; inside the slab they have 1.9 µB on Cr", "with spins started as in the bulk, the joined cell has 41.6 µB, and its parts 40.0"], "moments_of_the_structures_atoms_bohr_magnetons": [0.0, -0.0, 0.0, 0.0, 0.0, 0.0, 0.0, 0.0, 0.0, 0.0, 0.0, -0.0, 0.0, 0.0, 0.0, -0.0, 0.0, -0.0, 0.0, -0.0, -0.02, -0.0, -0.02, -0.0, 0.0, -0.0, 0.0, 0.0, 0.0, 0.0, 0.0, 0.0, 0.0, -0.0, 0.0, 0.0, 0.0, -0.0, 0.0, 0.0, 0.0, -0.0, 0.0, 0.0, -0.02, -0.0, -0.02, -0.0, -0.33, -0.33, 1.97, 1.97, -0.08, -0.08, -0.12, -0.12, 1.86, 1.86, -0.11, -0.11, -0.11, -0.11, 1.88, 1.88, -0.11, -0.11, -0.1, -0.1, 1.92, 1.93, -0.09, -0.09, -0.08, -0.08, 1.83, 1.86, -0.09, -0.08, -0.33, -0.33, 1.97, 1.97, -0.08, -0.08, -0.12, -0.12, 1.86, 1.86, -0.11, -0.11, -0.11, -0.11, 1.88, 1.88, -0.11, -0.11, -0.1, -0.1, 1.93, 1.92, -0.09, -0.09, -0.08, -0.08, 1.86, 1.84, -0.08, -0.08], "structure": {"cell_A": [[5.269, 0.0, 0.0], [0.0, 9.127, 0.0], [0.0, 0.0, 38.4]], "symbols": "Cu Cu Cu Au Cu Cu Cu Au Cu Cu Cu Au Cu Cu Cu Au Cu Cu Cu Au Cu Cu Cu Au Cu Cu Cu Au Cu Cu Cu Au Cu Cu Cu Au Cu Cu Cu Au Cu Cu Cu Au Cu Cu Cu Au O O Cr Cr O O O O Cr Cr O O O O Cr Cr O O O O Cr Cr O O O O Cr Cr O O O O Cr Cr O O O O Cr Cr O O O O Cr Cr O O O O Cr Cr O O O O Cr Cr O O", "substrate_atoms": 48, "positions_from_the_learned_potential_A": [[3.91, 3.83, 7.5], [0.0, 1.47, 7.5], [1.36, 3.83, 7.5], [2.64, 1.52, 7.38], [3.94, 0.77, 9.58], [2.64, 3.03, 9.58], [1.33, 0.77, 9.58], [0.0, 3.04, 9.6], [1.32, 2.28, 11.72], [0.0, 4.57, 11.72], [3.95, 2.28, 11.72], [2.64, 4.56, 11.72], [3.95, 3.81, 13.85], [0.0, 1.52, 13.84], [1.33, 3.81, 13.86], [2.64, 1.52, 13.85], [3.96, 0.76, 16.0], [2.63, 3.04, 16.0], [1.32, 0.77, 16.01], [5.26, 3.04, 15.99], [1.33, 2.29, 18.14], [0.02, 4.63, 18.09], [3.92, 2.28, 18.13], [0.02, 0.02, 18.18], [1.27, 8.4, 7.5], [2.64, 6.03, 7.5], [4.0, 8.39, 7.5], [0.0, 6.09, 7.38], [1.31, 5.33, 9.58], [0.0, 7.6, 9.58], [3.97, 5.33, 9.58], [2.64, 7.61, 9.6], [3.95, 6.85, 11.72], [2.63, 0.0, 11.72], [1.31, 6.84, 11.72], [0.0, 0.0, 11.72], [1.31, 8.38, 13.87], [2.64, 6.09, 13.84], [3.95, 8.37, 13.86], [0.01, 6.08, 13.85], [1.32, 5.33, 16.0], [5.27, 7.6, 16.0], [3.94, 5.33, 15.99], [2.63, 7.6, 16.0], [3.96, 6.86, 18.14], [2.65, 0.06, 18.09], [1.28, 6.83, 18.14], [2.66, 4.58, 18.17], [2.76, 0.31, 31.02], [0.13, 8.95, 31.02], [3.87, 8.05, 30.3], [1.24, 1.21, 30.3], [4.98, 2.11, 29.57], [2.35, 2.59, 29.57], [1.16, 0.31, 28.63], [3.8, 8.95, 28.63], [2.27, 8.05, 27.91], [4.9, 1.21, 27.91], [3.38, 2.11, 27.19], [0.74, 2.59, 27.19], [4.83, 0.31, 26.25], [2.19, 8.95, 26.25], [0.67, 8.05, 25.52], [3.3, 1.21, 25.52], [1.78, 2.11, 24.8], [4.41, 2.59, 24.8], [3.22, 0.31, 23.86], [0.59, 8.95, 23.86], [4.33, 8.05, 23.14], [1.7, 1.21, 23.14], [0.17, 2.11, 22.41], [2.81, 2.59, 22.41], [1.62, 0.31, 21.47], [4.25, 8.95, 21.47], [2.73, 8.05, 20.75], [0.09, 1.21, 20.75], [3.84, 2.11, 20.03], [1.2, 2.59, 20.03], [2.76, 4.87, 31.02], [0.13, 4.39, 31.02], [3.87, 3.49, 30.3], [1.24, 5.77, 30.3], [4.98, 6.67, 29.57], [2.35, 7.15, 29.57], [1.16, 4.87, 28.63], [3.8, 4.39, 28.63], [2.27, 3.49, 27.91], [4.9, 5.77, 27.91], [3.38, 6.67, 27.19], [0.74, 7.15, 27.19], [4.83, 4.87, 26.25], [2.19, 4.39, 26.25], [0.67, 3.49, 25.52], [3.3, 5.77, 25.52], [1.78, 6.67, 24.8], [4.41, 7.15, 24.8], [3.22, 4.87, 23.86], [0.59, 4.39, 23.86], [4.33, 3.49, 23.14], [1.7, 5.77, 23.14], [0.17, 6.67, 22.41], [2.81, 7.15, 22.41], [1.62, 4.87, 21.47], [4.25, 4.39, 21.47], [2.73, 3.49, 20.75], [0.09, 5.77, 20.75], [3.84, 6.67, 20.03], [1.2, 7.15, 20.03]], "relaxed_positions_A": [[3.91, 3.83, 7.5], [0.0, 1.47, 7.5], [1.36, 3.83, 7.5], [2.64, 1.52, 7.38], [3.94, 0.77, 9.58], [2.64, 3.03, 9.58], [1.33, 0.77, 9.58], [0.0, 3.04, 9.6], [1.32, 2.28, 11.72], [0.0, 4.57, 11.72], [3.95, 2.28, 11.72], [2.64, 4.56, 11.72], [3.95, 3.81, 13.87], [0.0, 1.53, 13.86], [1.32, 3.81, 13.88], [2.63, 1.52, 13.86], [3.96, 0.8, 16.01], [2.63, 3.05, 16.03], [1.32, 0.81, 16.02], [5.26, 3.07, 16.02], [1.32, 2.35, 18.19], [0.01, 4.67, 18.07], [3.93, 2.33, 18.19], [0.01, 0.06, 18.15], [1.27, 8.4, 7.5], [2.64, 6.03, 7.5], [4.0, 8.39, 7.5], [0.0, 6.09, 7.38], [1.31, 5.33, 9.58], [0.0, 7.6, 9.58], [3.97, 5.33, 9.58], [2.64, 7.61, 9.6], [3.95, 6.85, 11.72], [2.63, 0.0, 11.72], [1.31, 6.84, 11.72], [0.0, 0.0, 11.72], [1.31, 8.38, 13.89], [2.63, 6.09, 13.86], [3.95, 8.37, 13.87], [-0.0, 6.09, 13.86], [1.31, 5.37, 16.02], [5.26, 7.61, 16.03], [3.95, 5.37, 16.0], [2.63, 7.63, 16.03], [3.95, 6.91, 18.19], [2.64, 0.13, 18.07], [1.29, 6.89, 18.19], [2.64, 4.63, 18.14], [2.84, 0.33, 31.04], [0.2, 8.97, 31.04], [3.95, 8.07, 30.32], [1.31, 1.23, 30.32], [5.06, 2.13, 29.6], [2.42, 2.61, 29.6], [1.23, 0.33, 28.66], [3.87, 8.97, 28.66], [2.34, 8.07, 27.93], [4.98, 1.23, 27.93], [3.45, 2.13, 27.21], [0.82, 2.61, 27.21], [4.9, 0.33, 26.27], [2.26, 8.97, 26.27], [0.74, 8.07, 25.55], [3.37, 1.23, 25.55], [1.82, 2.1, 24.83], [4.46, 2.64, 24.83], [3.29, 0.36, 23.86], [0.66, 8.94, 23.85], [4.37, 8.11, 23.17], [1.73, 1.2, 23.16], [0.18, 2.1, 22.46], [2.81, 2.64, 22.46], [1.64, 0.32, 21.41], [4.28, 8.97, 21.43], [2.68, 7.99, 20.86], [0.04, 1.3, 20.84], [3.83, 2.17, 20.07], [1.19, 2.57, 20.07], [2.84, 4.89, 31.04], [0.2, 4.41, 31.04], [3.95, 3.51, 30.32], [1.31, 5.79, 30.32], [5.06, 6.69, 29.6], [2.42, 7.17, 29.6], [1.23, 4.89, 28.66], [3.87, 4.41, 28.66], [2.34, 3.51, 27.93], [4.98, 5.79, 27.93], [3.45, 6.69, 27.21], [0.82, 7.17, 27.21], [4.9, 4.89, 26.27], [2.26, 4.41, 26.27], [0.74, 3.51, 25.55], [3.37, 5.79, 25.55], [1.82, 6.66, 24.83], [4.46, 7.2, 24.83], [3.3, 4.92, 23.85], [0.66, 4.37, 23.85], [4.37, 3.54, 23.16], [1.73, 5.75, 23.17], [0.18, 6.67, 22.47], [2.82, 7.2, 22.47], [1.64, 4.89, 21.43], [4.28, 4.41, 21.41], [2.67, 3.44, 20.84], [0.04, 5.87, 20.86], [3.86, 6.76, 20.07], [1.23, 7.11, 20.07]], "largest_force_eV_per_A": 0.053}, "run_times": ["structure search with the learned potential PET-MAD and D3 (108 atoms): 200 s on 16 vCPUs (AMD EPYC).", "r²SCAN+rVV10 relaxation of a slab in our DFT code, 3 runs (48 to 108 atoms): 72 to 2,562 s each on 16 vCPUs (Intel Xeon).", "r²SCAN+rVV10 single point of a slab in our DFT code (108 atoms): 274 s on 60 vCPUs (AMD EPYC).", "r²SCAN+rVV10 single point of a slab in our DFT code, 2 runs (48 to 60 atoms): 101 to 168 s each on 16 vCPUs (Intel Xeon)."]}